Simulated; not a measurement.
{"formula": "LuAlO3", "space_group": "Pnma", "property": "surface energy and band edges", "of": {"face": "(0 1 0)", "termination": "half a plane of LuO, with O at 1.46 Å beneath it as cut"}, "method": {"name": "r²SCAN on a slab, with HSE06 for the band edges that are marked so", "program": "dft", "known_error": "In our tests on ten faces, ionisation energies were on average 0.4 eV off in HSE06 and 0.8 in r²SCAN, and up to 1.1 and 1.7 too low (MgO), and seven faces' affinities 0.3 and 0.4 eV off on average, and up to 0.9 and 1.2; the surface energy is untested."}, "notes": ["The band edges are the crystal's own, and leave out the face's states in the gap.", "The cut leaves half of one plane on each side, and a face that ends in a whole plane can have very different values.", "The cut breaks 29.5 Lu–O (2.23 to 2.56 Å) and 7.4 Al–O (1.90 Å) bonds per nm², for the two new faces together.", "The slab is bare and stoichiometric. A learned potential (PET-OMat) chose its cut and starting positions, from which r²SCAN relaxed it, with its middle held. A reconstruction may have been missed.", "The remaining notes are on the crystal's structure and ground state.", "The gap in r²SCAN is typically 20 to 30% too narrow, by our tests."], "caution": "Some of these results are doubtful; see the notes after them.", "values": {"surface_energy_J_per_m2": 2.51, "ionisation_energy_eV": 5.86, "electron_affinity_eV": -0.92, "ionisation_energy_hse06_eV": 6.52, "electron_affinity_hse06_eV": -1.23, "gap_at_face_eV": 3.68, "filled_surface_states_above_valence_top_eV": 1.08, "empty_surface_states_below_conduction_bottom_eV": 2.02, "tensile_surface_stress_averaged_over_directions_N_per_m": -0.4, "outer_atoms_move_out_from_slab_middle_A": {"Lu": {"least": -0.09, "greatest": 0.28}, "O": {"least": -0.01, "greatest": 0.23}}}, "structure": {"cell": {"a": 5.33, "b": 7.307, "c": 5.094}, "sites": [["Lu", "4c", 0.0632, 0.25, 0.484], ["Al", "4a", 0, 0, 0], ["O", "4c", 0.471, 0.25, 0.5971], ["O", "8d", 0.2007, 0.5504, 0.6992]], "relaxed_in": "r²SCAN", "starting_structure": "a calculated one from the Materials Project", "slab": {"atoms": 120, "thickness_A": 21.9, "surface_cell": {"a": 7.37, "b": 7.37, "gamma": 87.4}}}, "ground_state": {"method": "r²SCAN", "program": "dft", "energy_above_hull_meV_per_atom": 8, "magnetic_order": "none"}, "notes_on_the_results": {"notes": ["Relaxing doubles the face's cell.", "It moves O atoms by up to 2.1 Å, so the values are of a face that has rearranged, and may no longer end as it was cut.", "The lowest of the face's empty states lies only 1.09 eV under the vacuum level, and so may reach well outside the face.", "The gap is wider than any in our tests, so the band edges may be off by more than in those.", "The remaining notes are on the crystal's structure and ground state.", "Learned potentials relaxed some other structures of this formula and put them higher, and DFT didn't calculate them, so one may still be lower."]}, "run_times": {"this_property": ["The learned potential PET-OMat, first guess at the structure, which DFT may not use (20 atoms): 8 s on 4 vCPUs (AMD EPYC).", "The learned potential PET-OMat, screening and relaxations of candidate slabs, 5 runs: from 1.8 min (at most 128 atoms, 1 face) to 8.1 min (at most 128 atoms, 12 faces) on 16 vCPUs, summing to 19 min.", "r²SCAN relaxation in a fixed cell, 8 runs (cell with vacuum): from 21 s (40 atoms, 12 k-points, 5 steps) to 2.0 min (120 atoms, 9 k-points, 6 steps) on 16 vCPUs (AMD EPYC), summing to 6.4 min.", "r²SCAN single point, 6 runs: from 12 s (20 atoms, 4×4×4 k-mesh) to 48 s (40 atoms, 12 k-points, cell with vacuum) on 4 vCPUs (AMD EPYC), summing to 3.1 min.", "r²SCAN single point, 11 runs: from 19 s (80 atoms, 4 k-points, cell with vacuum) to 78 s (60 atoms, 121 k-points, cell with vacuum) on 16 vCPUs (AMD EPYC), summing to 6.5 min.", "r²SCAN single point, 2 runs (20 atoms, 60 k-points): 9 to 33 s each on 4 vCPUs (AMD EPYC).", "r²SCAN single point with band energies, 4 runs (cell with vacuum): from 51 s (60 atoms, 12 k-points, bands at 22 k-points) to 3.1 min (120 atoms, 9 k-points, bands at 20 k-points) on 16 vCPUs (AMD EPYC), summing to 6.8 min.", "r²SCAN single point with band energies, 2 runs (20 atoms, bands at 1 k-point): 5 s (36 k-points) and 8 s (32 k-points) on 4 vCPUs (Intel Xeon 6975P-C).", "HSE06 single point with band energies (20 atoms, 36 k-points, bands at 4 k-points): 19 s on 16 vCPUs (AMD EPYC).", "HSE06 single point, 4 runs (cell with vacuum): from 61 s (40 atoms, 6 k-points) to 2.0 min (60 atoms, 6 k-points) on 16 vCPUs (AMD EPYC), summing to 6.2 min.", "Together these used 12 vCPU-hours.", "These runs were for 5 cuts of its faces together."]}}